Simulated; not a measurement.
{"formula": "EuMg2Bi2", "space_group": "P-3m1", "property": "band gap", "method": {"name": "HSE06, without phonons or spin–orbit coupling", "program": "our DFT code", "known_error": "In our tests on three rock-salt chalcogenides of divalent europium, HSE06's gap was 1 to 1.5 eV narrower than the measured one, and we have no test on its other compounds."}, "notes": ["Whether the gap is direct is judged in the zone of the magnetic cell, which is twice as large as the crystal's primitive cell and folds its bands.", "With divalent europium this gap depends on the code: VASP's is usually about 0.3 eV narrower than our DFT code's.", "Spin–orbit coupling, which is left out, may narrow or close this gap.", "In our tests on 266 insulators with bismuth, it took 0.45 eV off the gap in the median, and up to 1.7.", "HSE06 with spin–orbit coupling isn't set up here for magnets.", "The remaining notes are on the crystal's structure and ground state.", "r²SCAN can make the volume of a compound of divalent Eu 5% too small.", "r²SCAN puts europium's filled 4f states too high, so the real gap may be much wider than r²SCAN's.", "r²SCAN+rVV10 can choose the wrong magnetic order, or give one to a crystal that really has none."], "structure": {"cell": {"a": 4.773, "c": 7.8}, "sites": [["Eu", "1a", 0, 0, 0], ["Mg", "2d", "1/3", "2/3", 0.372], ["Bi", "2d", "1/3", "2/3", 0.7521]], "relaxed_in": "r²SCAN+rVV10", "starting_structure": "a measured one from the Crystallography Open Database"}, "values": {"band_gap_eV": 0.98, "gap_type": "indirect", "least_direct_gap_eV": 1.04, "band_gap_with_spin_orbit_eV": null}, "measured": ["Measured: band gap 0.3 eV (powder, thermal gap from Arrhenius fit of intrinsic resistivity)."], "ground_state": {"method": "r²SCAN+rVV10", "program": "our DFT code", "energy_above_hull_meV_per_atom": 0, "band_gap_eV": 0.23, "band_gap_with_spin_orbit_eV": 0.0, "magnetic_order": "antiferromagnetic"}, "run_times": {"this_property": ["Our DFT code, HSE06 single point with band energies (10 atoms, 36 k-points, bands at 4 k-points, spin-polarised): 42 s on 16 vCPUs (AMD EPYC).", "Our DFT code, PBEsol+U single point, 2 runs (10 atoms, 9 k-points, spin-polarised): 6 to 7 s each on 4 vCPUs (AMD EPYC).", "Our DFT code, PBEsol+U search for the lowest filling of the orbitals (10 atoms, 9 k-points, spin-polarised, light settings): 13 s on 4 vCPUs (AMD EPYC).", "Our DFT code, HSE06 single point with band energies (10 atoms, 36 k-points, bands at 4 k-points, spin-polarised): 98 s on 16 vCPUs (AMD EPYC).", "Together these used 39 vCPU-minutes."]}}